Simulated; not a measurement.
{"reaction": "VO(OtBu)3 → VO(OtBu)2 + OtBu", "what": "Loss of OtBu from tris(tert-butoxo)oxovanadium as a radical, in the gas", "ligands": {"OtBu": "tert-butoxo"}, "about": "Each species is calculated as one uncharged molecule in vacuum, in its lowest form found, whatever its form in a real solid, liquid or vapour. Molecules are chosen to fill series, and some have never been made.", "series": ["Loss of OtBu from MO(OtBu)3 as a radical, in the gas", "Loss of X from V(O)X3 as a radical, in the gas"], "method": {"program": "The DFT code, in Gaussian basis sets, with all electrons and scalar relativity (X2C).", "structures": "Shapes, conformers and spins were searched with the learned potential OrbMol-v2. The lowest few of each spin were then relaxed in PBE0-D3(BJ), which also gave the harmonic vibrations. That used x2c-TZVPPall on C and H, and the energies' basis on other atoms.", "energies": "Single points on those structures, each with a search for lower electronic states, in x2c-TZVPPall (quadruple zeta from K on) with added diffuse functions, and with no counterpoise correction. Open shells are unrestricted, and so is a singlet where that lowers it. Each species has the spin that is lowest in ωB97M-V, which is the main method. ωB97M(2) is a double hybrid. Its second-order term can fail badly for a partly filled d shell, above all in the first row.", "CCSD(T)": "On restricted Hartree–Fock orbitals, in x2c-TZVPPall, plus MP2's change on going to x2c-QZVPPall with added diffuse functions. Hf to Hg instead have cc-pwCVTZ-PP and cc-pwCVQZ-PP, with core potentials. The valence is correlated, with any shells just under it, and the rest is frozen. It isn't extrapolated to a complete basis.", "thermal_terms": "An ideal gas at 1 bar, of rigid rotors with PBE0-D3(BJ)'s unscaled harmonic vibrations. The entropy of modes under about 100 cm⁻¹ is damped by Grimme's formula. Only one conformer counts, so entropies and free energies of floppy molecules are rough. All the methods share these terms, and the spin–orbit shift.", "charges_and_bond_orders": "Intrinsic charges and spin populations come from the DFT code's own form of intrinsic atomic orbitals, and bond orders are Wiberg–Mayer indices in similar orbitals.", "spin_orbit_coupling": "Only degenerate radicals' first-order lowering is counted, from their PBE0 orbitals, or for a free atom from the DFT code's built-in PBE atom."}, "check_against_measurements": "This reaction counts as unchecked, as the check had too few cases like it. On 30 measured transition metals' bond enthalpies (nearly all to F, Cl or methyl, and none of them to Zr or Hf), ωB97M-V is off by a mean of 18 kJ/mol (4.8%), and passes the marks that were set beforehand.", "check_of_the_search": "Of 139 random reactions that were searched again, with 2.5 times the effort and other random starts, 0 of 263 species and 2 of 32 saddles came out over 4 kJ/mol lower. The largest fall in a barrier was 41 kJ/mol (13%). The reaction enthalpies moved by a mean of 0.1 kJ/mol (0.04%). That leaves out 1 whose repeat hadn't ended.", "doubts": ["Some of these results are doubtful; see the notes after them."], "products_less_reactants": {"enthalpy_at_298_K_kJ_per_mol": {"ωB97M-V": 349.3, "PBE0-D3(BJ)": 351.8, "r²SCAN-D4": 384.0, "ωB97M(2)": 395.6, "CCSD(T)": 390.2}, "agreement": "The 5 values agree on its sign. They span 46 kJ/mol, or 13% of ωB97M-V's.", "its_parts_kJ_per_mol": {"ωB97M-V electronic energy": 360.4, "spin–orbit shift": -0.8, "PBE0-D3(BJ) zero-point energy": -13.0, "heating to 298 K": 2.7}, "PBE0-D3(BJ)_entropy_at_298_K_J_per_mol_K": 240, "ωB97M-V_Gibbs_energy_at_1_bar_kJ_per_mol": {"298 K": 278, "500 K": 227, "700 K": 178}, "D3(BJ)_dispersion's_part_of_PBE0's_value_kJ_per_mol": 25.4}, "the_broken_bond_in_PBE0-D3(BJ)": {"ligand": "OtBu", "distances_Å": {"V–O": 1.752}, "bond_order": 0.95, "relaxed_force_constant_N_per_m": 401, "ligand's_intrinsic_charge_e": -0.31, "ligand's_Bader_charge_e": -0.49, "electronic_energy_to_part_the_unrelaxed_fragments_kJ_per_mol": 393, "their_relaxation_afterwards_kJ_per_mol": {"the rest": -25, "the ligand": -5}}, "ceilings_on_the_rate": {"method": "A rough ceiling, as no path was searched: the equilibrium constant, times the rate at which the two products would rejoin if every collision of hard spheres 5 Å across did so, and at most kT/h. A barrier to rejoining, a change of spin or the need to line up makes the real rate lower, perhaps by powers of ten. It's the forward rate alone, in the high-pressure limit, so a small molecule at a reactor's pressure can be far slower, and a surface far faster. The rates aren't checked against measurements, and an error of 10 kJ/mol changes one 8-fold at 300 °C. The methods share their entropies, whose error can be tenfold too, and isn't in the spread.", "200 °C": {"log10_of_the_rate_per_s": {"ωB97M-V": -16.1, "PBE0-D3(BJ)": -16.4, "r²SCAN-D4": -20.0, "ωB97M(2)": -21.2, "CCSD(T)": -20.6}, "spread_across_methods_in_powers_of_ten": 5.1, "in_ωB97M-V": {"set_by": "the products' parting", "ΔH_kJ_per_mol": 348, "log10_of_the_prefactor_of_exp(−ΔH/RT)_per_s": 22.3}}, "300 °C": {"log10_of_the_rate_per_s": {"ωB97M-V": -9.4, "PBE0-D3(BJ)": -9.6, "r²SCAN-D4": -12.6, "ωB97M(2)": -13.6, "CCSD(T)": -13.1}, "spread_across_methods_in_powers_of_ten": 4.2, "in_ωB97M-V": {"set_by": "the products' parting", "ΔH_kJ_per_mol": 347, "log10_of_the_prefactor_of_exp(−ΔH/RT)_per_s": 22.2}}, "400 °C": {"log10_of_the_rate_per_s": {"ωB97M-V": -4.7, "PBE0-D3(BJ)": -4.9, "r²SCAN-D4": -7.4, "ωB97M(2)": -8.3, "CCSD(T)": -7.8}, "spread_across_methods_in_powers_of_ten": 3.6, "in_ωB97M-V": {"set_by": "the products' parting", "ΔH_kJ_per_mol": 346, "log10_of_the_prefactor_of_exp(−ΔH/RT)_per_s": 22.2}}}, "species": [{"species": "VO(OtBu)3", "name": "tris(tert-butoxo)oxovanadium", "formula": "C12H27O4V", "spin": "singlet", "starts_relaxed": {"by the learned potential": 48, "by DFT, until clearly higher": 2}, "in_PBE0-D3(BJ)": {"bonds_to_the_centre": [{"ligand": "O", "count": 1, "distances_Å": {"V–O": 1.57}, "bond_order": 1.97, "relaxed_force_constant_N_per_m": 836, "ligand's_intrinsic_charge_e": -0.55}, {"ligand": "OtBu", "count": 3, "distances_Å": {"V–O": 1.752}, "bond_order": 0.95, "relaxed_force_constant_N_per_m": 401, "ligand's_intrinsic_charge_e": -0.31}], "angles_degrees": {"O–V–O": [109, 110]}, "centre's_charge_e": {"intrinsic": 1.49, "Bader": 2.28}, "dipole_moment_D": 0.42, "highest_filled_level_eV": -7.64, "orbital_gap_eV": 6.15, "zero_point_energy_kJ_per_mol": 1002.6, "entropy_at_298_K_J_per_mol_K": 638, "strongest_harmonic_infrared_bands_[cm⁻¹,km/mol]": [[648, 150], [1011, 1321], [1204, 458], [3053, 151], [3139, 319]], "atoms_Å": "V 0.000 0.000 0.000; O 0.507 0.296 -1.456; C 0.552 -4.011 0.655; C 0.710 -2.853 -0.316; C -0.109 -3.084 -1.576; C 2.175 -2.624 -0.655; O 0.206 -1.702 0.357; H -0.499 -4.142 0.918; H 0.918 -4.937 0.209; H 1.115 -3.817 1.569; H 0.230 -3.984 -2.092; H -1.164 -3.207 -1.324; H -0.008 -2.237 -2.257; H 2.280 -1.777 -1.334; H 2.745 -2.419 0.253; H 2.598 -3.507 -1.137; C 2.264 2.299 2.530; C 1.988 1.894 1.091; C 1.543 3.090 0.265; C 3.207 1.228 0.471; O 0.923 0.949 1.147; H 3.075 3.028 2.573; H 1.372 2.743 2.975; H 2.547 1.427 3.121; H 0.645 3.535 0.698; H 1.325 2.785 -0.759; H 2.327 3.850 0.239; H 4.052 1.918 0.453; H 3.491 0.348 1.050; H 2.991 0.919 -0.553; C -2.269 2.317 -1.229; C -2.702 0.947 -0.732; C -2.902 -0.014 -1.893; C -3.963 1.050 0.111; O -1.694 0.426 0.129; H -3.043 2.757 -1.861; H -2.091 2.986 -0.385; H -1.351 2.237 -1.813; H -3.700 0.339 -2.549; H -3.173 -1.004 -1.521; H -1.986 -0.098 -2.478; H -4.790 1.443 -0.483; H -3.797 1.714 0.961; H -4.244 0.067 0.492"}}, {"species": "VO(OtBu)2", "name": "bis(tert-butoxo)oxovanadium", "formula": "C8H18O3V", "spin": "doublet", "⟨S²⟩_in_ωB97M-V": 0.758, "starts_relaxed": {"by the learned potential": 32, "by DFT, until clearly higher": 2}, "in_PBE0-D3(BJ)": {"bonds_to_the_centre": [{"ligand": "O", "count": 1, "distances_Å": {"V–O": 1.579}, "bond_order": 1.98, "relaxed_force_constant_N_per_m": 812, "ligand's_intrinsic_charge_e": -0.6}, {"ligand": "OtBu", "count": 2, "distances_Å": {"V–O": 1.758}, "bond_order": 0.94, "relaxed_force_constant_N_per_m": 401, "ligand's_intrinsic_charge_e": -0.37}], "angles_degrees": {"O–V–O": [119, 120, 121]}, "centre's_charge_e": {"intrinsic": 1.35, "Bader": 1.98}, "centre's_intrinsic_spin_population": 1.13, "dipole_moment_D": 1.66, "highest_filled_level_eV": -6.65, "orbital_gap_eV": 4.78, "zero_point_energy_kJ_per_mol": 668.4, "entropy_at_298_K_J_per_mol_K": 556, "strongest_harmonic_infrared_bands_[cm⁻¹,km/mol]": [[1038, 166], [1057, 663], [1073, 175], [1210, 384], [3136, 144]], "atoms_Å": "V 0.000 0.000 0.000; O -1.286 -0.583 -0.706; C 3.058 0.763 -2.443; C 1.648 1.292 -2.225; C 0.703 0.782 -3.300; C 1.644 2.813 -2.175; O 1.221 0.831 -0.954; H 3.454 1.112 -3.398; H 3.056 -0.328 -2.447; H 3.717 1.106 -1.645; H 1.018 1.132 -4.285; H -0.314 1.132 -3.116; H 0.689 -0.310 -3.310; H 1.998 3.228 -3.120; H 0.633 3.183 -1.993; H 2.292 3.167 -1.373; C -0.461 -2.279 2.733; C -0.416 -0.768 2.897; C 0.448 -0.375 4.086; C -1.820 -0.198 3.030; O 0.188 -0.213 1.737; H 0.546 -2.676 2.597; H -1.064 -2.546 1.863; H -0.900 -2.748 3.616; H 0.034 -0.776 5.012; H 1.460 -0.760 3.961; H 0.500 0.712 4.172; H -1.780 0.889 3.114; H -2.312 -0.594 3.920; H -2.419 -0.460 2.156"}}, {"species": "OtBu", "name": "tert-butoxyl radical", "formula": "C4H9O", "smiles": "CC(C)(C)[O]", "spin": "doublet", "⟨S²⟩_in_ωB97M-V": 0.754}], "notes_on_the_results": {"doubts": ["ωB97M-V's reaction energy is 41 kJ/mol below CCSD(T)'s 401 (both electronic), so the main value is unsure."]}, "run_times": ["search over shapes, conformers and spins, with the learned potential OrbMol-v2, 3 runs (14 to 44 atoms): 17 to 609 s each on 4 vCPUs (AMD EPYC, Intel Xeon).", "PBE0-D3(BJ) relaxations and vibrations, in the DFT code, 2 runs (30 to 44 atoms): 584 to 1,184 s each on 16 vCPUs (AMD EPYC).", "single points in four functionals, with PBE0's charges and bond orders, in the DFT code, 2 runs (30 to 44 atoms): 256 to 377 s each on 16 vCPUs (AMD EPYC).", "PBE0-D3(BJ) relaxations and vibrations, in the DFT code (14 atoms): 50 s on 4 vCPUs (AMD EPYC).", "single points in four functionals, with PBE0's charges and bond orders, in the DFT code (14 atoms): 85 s on 4 vCPUs (AMD EPYC).", "CCSD(T) in a triple-zeta basis, and MP2 in a quadruple-zeta one, in the DFT code, 2 runs (30 to 44 atoms): 231 to 242 s each on one H200.", "CCSD(T) in a triple-zeta basis, and MP2 in a quadruple-zeta one, in the DFT code (14 atoms): 158 s on 16 vCPUs (AMD EPYC).", "PBE0-D3(BJ) single points of the two unrelaxed fragments, in the DFT code (30 atoms): 23 s on 16 vCPUs (AMD EPYC)."]}